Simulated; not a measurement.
{"formula": "Fe2IrGa", "space_group": "F-43m", "property": "magnetic ground state among collinear orders", "method": {"name": "r²SCAN", "program": "dft", "known_error": "On metals of V to Ni other than oxides and halides in our tests, it told rightly whether a magnet has a net moment or is an antiferromagnet in 82 of 96, made strong magnets' net moments 14% too large on average, and gave moments to 13 of 22 that have no magnetic order. Its competing phases and elements may have used any of our builds. Put on one zero, their energies agreed within 0.13 meV per atom in nine of ten, but about one magnetic run in fifty ended in another state."}, "notes": ["The moments are spins alone, and a site's is that within a sphere whose radius is about 0.4 of its atom's shortest bond.", "A label such as Fe1 counts that element's sites, in the structure's order.", "The values with spin–orbit coupling rest on a further run, with no atom moved and the spins started along c. All the others leave it out.", "Moments that are too large can reverse the polarisation's sign, as they do in iron.", "r²SCAN puts the magnetic metals Cr, Fe and Co too low in energy beside many of their compounds, so one that has been made can seem unstable, most of all where that element is among its competing phases.", "In our tests r²SCAN made most magnetic metals' net moments too large, a few by over half. A weak moment can be several times too large, and even a large one may not be real."], "caution": "Some of these results are doubtful; see the notes after them.", "structure": {"cell": {"a": 5.919}, "sites": [["Fe", "4a", 0, 0, 0], ["Fe", "4c", 0.25, 0.25, 0.25], ["Ir", "4b", 0.5, 0.5, 0.5], ["Ga", "4d", 0.75, 0.75, 0.75]], "relaxed_in": "r²SCAN", "starting_structure": "a calculated one from the Open Quantum Materials Database"}, "values": {"magnetic_order": "ferromagnetic", "kind_of_order_is_decided_in_this_method": true, "net_moment_μB_per_formula_unit": 5.78, "magnetisation_T": 1.3, "site_moments_μB": {"Fe1": 2.68, "Fe2": 2.98, "Ir": 0.41, "Ga": -0.05}, "spin_polarisation_at_fermi_level_percent": -45, "with_spin_orbit": {"sizes_of_spin_moments_μB": {"Fe": {"from": 2.66, "to": 2.97}, "Ir": 0.38}, "net_spin_moment_μB_per_formula_unit": 5.72}, "without_it_on_the_same_k_points": {"sizes_of_spin_moments_μB": {"Fe": {"from": 2.66, "to": 2.98}, "Ir": 0.39}, "net_spin_moment_μB_per_formula_unit": 5.73}, "list_of_orders": [{"order": "parallel spins", "energy_meV_per_magnetic_atom": 0}, {"order": "spins opposed in 1/4 of the Fe1–Fe2 pairs at 2.56 Å, none of the Fe2–Fe2 pairs at 4.18 Å and 1/4 of the Fe1–Fe2 pairs at 4.90 Å", "energy_meV_per_magnetic_atom": 88}, {"order": "spins opposed in 1/4 of the Fe1–Fe2 pairs at 2.56 Å, half of the Fe2–Fe2 pairs at 4.18 Å and 7/12 of the Fe1–Fe2 pairs at 4.90 Å", "energy_meV_per_magnetic_atom": 120}, {"order": "spins opposed in all of the Fe1–Fe2 pairs at 2.56 Å, none of the Fe2–Fe2 pairs at 4.18 Å and all of the Fe1–Fe2 pairs at 4.90 Å", "energy_meV_per_magnetic_atom": 383}]}, "ground_state": {"method": "r²SCAN", "program": "dft", "energy_above_hull_meV_per_atom": 22}, "notes_on_the_results": {"notes": ["By their coarse meshes of k-points, the list's energies can be several meV off.", "The polarisation is averaged over about 0.1 eV, and is negative since it favours the minority spin.", "This is the lowest state found from ten collinear starts. The list's distances and energies, per Fe, are from rougher runs with fewer k-points, on the structure relaxed from parallel spins. With the two compared states relaxed and with the full k-points, the best other state of short period (spins opposed in 1/4 of the Fe1–Fe2 pairs at 2.56 Å, half of Fe2–Fe2 at 4.18 Å and 3/4 of Fe1–Fe2 at 4.90 Å) lies 128 meV per Fe higher. An order that turns over less often, as with two layers up and two down, or unevenly, as with one spin in four, lies closer to parallel spins, at +79 meV per Fe with the full k-points, but isn't counted as the best other state. At least one more order whose period is longer than the shortest in its direction lies closer too, and isn't counted either. The list leaves out further states, from +132 up."]}}